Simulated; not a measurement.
{"formula": "Fe3Co3Ge2", "space_group": "Pmmm", "property": "magnetic ground state among collinear orders", "method": {"name": "r²SCAN", "program": "dft", "known_error": "On metals of V to Ni other than oxides and halides in our tests, it told rightly whether a magnet has a net moment or is an antiferromagnet in 82 of 96, made strong magnets' net moments 14% too large on average, and gave moments to 13 of 22 that have no magnetic order. Its competing phases and elements may have used one too. Put on one zero, their energies agreed within 0.13 meV per atom in nine of ten, but about one magnetic run in fifty ended in another state."}, "notes": ["The moments are spins alone, and a site's is that within a sphere whose radius is about 0.4 of its atom's shortest bond.", "A label such as Fe1 counts that element's sites, in the structure's order.", "The polarisation is averaged over about 0.1 eV.", "Moments that are too large can reverse the polarisation's sign, as they do in iron.", "r²SCAN puts the magnetic metals Cr, Fe and Co too low in energy beside many of their compounds, so one that has been made can seem unstable, most of all where that element is among its competing phases.", "In our tests r²SCAN made most magnetic metals' net moments too large, a few by over half. A weak moment can be several times too large, and even a large one may not be real."], "caution": "Some of these results are doubtful; see the notes after them.", "structure": {"cell": {"a": 3.969, "b": 3.965, "c": 5.902}, "sites": [["Fe", "1a", 0, 0, 0], ["Fe", "2s", 0.5, 0, 0.2497], ["Co", "1c", 0, 0, 0.5], ["Co", "1f", 0.5, 0.5, 0], ["Co", "1h", 0.5, 0.5, 0.5], ["Ge", "2r", 0, 0.5, 0.2511]], "relaxed_in": "r²SCAN", "starting_structure": "a calculated one from the Alexandria database"}, "values": {"magnetic_order": "ferromagnetic", "kind_of_order_is_decided_in_this_method": true, "net_moment_μB_per_formula_unit": 11.46, "magnetisation_T": 1.44, "site_moments_μB": {"Fe1": 2.11, "Fe2": 2.97, "Co1": 1.37, "Co2": 1.41, "Co3": 1.35, "Ge": -0.05}, "spin_polarisation_at_fermi_level_percent": 19, "list_of_orders": [{"order": "parallel spins", "energy_meV_per_magnetic_atom": 0}, {"order": "spins opposed in none of the Co2–Fe2 pairs at 2.47 Å, half of the Fe1–Fe2 pairs at 2.47 Å and none of the Co2–Co3 pairs at 2.95 Å", "energy_meV_per_magnetic_atom": 107}, {"order": "spins opposed in half of the Co2–Fe2 pairs at 2.47 Å, none of the Fe1–Fe2 pairs at 2.47 Å and none of the Co2–Co3 pairs at 2.95 Å", "energy_meV_per_magnetic_atom": 108}]}, "ground_state": {"method": "r²SCAN", "program": "dft", "energy_above_hull_meV_per_atom": 70}, "notes_on_the_results": {"notes": ["By their coarse meshes of k-points, the list's energies can be several meV off.", "This is the lowest state found from 46 collinear starts. The list's distances and energies, per Fe or Co atom, are from rougher runs with fewer k-points, on the structure relaxed from parallel spins. With the two compared states relaxed and with the full k-points, the best other state lies 92 meV per Fe or Co atom higher. The list leaves out further states, from +121 up."]}}